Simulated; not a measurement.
{"series": "Scattering at MoSi2(110), with roughness on the atoms' scale", "what_changes": "the roughness", "about": "These values are gathered from the members' own records, and the series may have further members that aren't given here. A pair of members is compared in the methods that have both. The methods disagree on it if two put it in opposite orders, each by more than any stated margin, and it's otherwise too close to tell if one is within that margin. Signs are counted likewise. A percentage is null where the mean size is within the margin. Agreement between methods doesn't show that they're right.", "quantities": [{"quantity": "drift_lost", "methods_and_checks": ["Plane-wave PAW DFT in the DFT code gave the probabilities with which the face reflects each Bloch state at the Fermi level of a half-infinite crystal into each other one. Boltzmann's equation then gave what that costs a current along the face, with the crystal's own band velocities and one mean free path for all states. Nothing is fitted. Structures were relaxed in r²SCAN (with rVV10 under a sheet), in cells about 1 nm wide, but for steps and ordered layers. A learned potential first relaxed any defects and roughness, and annealed or melted any cover that was laid at random, which may have ordered. All methods share those structures. Faces and their endings were chosen by their geometry, and not by their energies. drift_lost is 0 for a face that keeps every electron's velocity along it, and 1 for a diffuse one, and it passes 1 where electrons are turned back. One minus it is the specularity that gives a thick film the same resistivity under Fuchs' boundary condition on this crystal's own Fermi surface. That isn't the one that the free-electron formula would fit, nor the share that keeps its wavevector. The added resistivity times the thickness is for one such face on a film that is much thicker than the mean free path, and doesn't depend on that path. Both are means over the current's directions in the face, unless one is named. A point defect's cross-section is the rise in drift_lost over the flat bare face's, times the area for each defect. The atoms are frozen. Left out are roughness on scales beyond the cell, any conduction by surface states or by a covering layer itself, collisions while an electron lingers at the face, and a thin film's own quantised bands. This method missed its lab check. The main method differed from 14 measured rises in resistivity of thin single-crystal films, of 6 elemental metals, by a factor of 1.8 on average (all too low), with a guessed roughness or cover and the other face diffuse. In the one magnet it was over fourfold too low. It differed from 12 measured effects of covering or roughening a face by a factor of 2.0 on average, and on differences between one metal's covers did hardly better than predicting none. Nearly all of those measurements are from one laboratory. No compound has a firm check. Earlier calculations of scattering at faces missed too. For adsorbates in eight small cells, a cutoff of 570 eV, a thicker slab and a denser self-consistent mesh each moved drift_lost by at most 1.5%, four times the summed k-points by at most 3% (but one bare face's by 7%), and a deeper and finer relaxation by at most 6%. Cells 1.5 times as wide moved it by at most 3% for four rough faces and by +13% for an oxidised one, and raised four lone adsorbates' cross-sections by 0 to 23%. A smearing of 0.2 eV can itself change a face's reflections. Quantum wave packets, in tight-binding models fitted to DFT, were run on wide unrelaxed films 4 to 10 nm thick, with a lifetime of 15 fs. Their rise over the bulk's resistivity was the following multiple of this model's for the same finite film: 1.07 to 1.4 for rough Cu(111) and Cu(100), 1.4 to 1.6 for rough Rh(111), 1.6 to 2.4 for rough Mo(100), 0.8 to 0.9 for flat Cu(111), 1.2 to 1.3 for flat Rh(111), and 1.6 to 1.9 for flat Mo(100). On flat Cu(100) they gave a rise of 2 to 4%, where this model gives under 0.5%."], "members": [{"member": "flat and bare", "r²SCAN": 0.0, "PBEsol": 0.0, "LAK": 0.0}, {"member": "half of a further layer, as a strip between two straight steps", "note": "A whole layer of the conductor is 2.26 Å thick. Its steps are about 11.8 Å apart.", "r²SCAN": 0.24, "PBEsol": 0.224, "LAK": 0.241}], "agreement": {"margin": 0.02, "all methods": {"on_each_member's_sign": {"agree": 1, "disagree": 0, "too_close_to_tell": 1}, "on_each_pair's_order": {"agree": 1, "disagree": 0}}, "PBEsol against r²SCAN": {"on_each_member's_sign": {"agree": 1, "disagree": 0, "too_close_to_tell": 1}, "on_each_pair's_order": {"agree": 1, "disagree": 0}, "mean_difference": -0.008, "mean_absolute_difference_as_percent_of_the_mean_size": 6.7, "mean_absolute_difference_in_changes_between_members_as_percent_of_their_mean_size": 6.7}, "LAK against r²SCAN": {"on_each_member's_sign": {"agree": 1, "disagree": 0, "too_close_to_tell": 1}, "on_each_pair's_order": {"agree": 1, "disagree": 0}, "mean_difference": 0.0005, "mean_absolute_difference_as_percent_of_the_mean_size": 0.4, "mean_absolute_difference_in_changes_between_members_as_percent_of_their_mean_size": 0.4}}}]}